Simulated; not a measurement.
{"formula": "Li3TaO4", "space_group": "C2/c", "property": "point defect", "of": {"defect": "N on O's site", "site": ["O", "8f", 0.1657, 0.3762, 0.8625]}, "method": {"name": "HSE06 supercell at one k-point, with the atoms held where r²SCAN left them after a search in PBEsol, and corrected for its size", "program": "VASP 6.6.1, with our DFT code for the band gap and the permittivities, and pydefect 0.10.1 for the correction", "known_error": "Only two deep acceptors' levels were checked, which were 0.06 and 0.13 eV deeper than measured."}, "notes": ["In such a compound of Ta, HSE06's gap may be too wide as well as too narrow, and the levels' depths err with it.", "The remaining notes are on the crystal's structure and ground state.", "In a wide-gap oxide of Ti, V, Nb, Ta, Mo or W, the gap in r²SCAN is typically 0 to 15% below the measured edge of absorption, by our tests."], "caution": "Some of these results are doubtful; see the notes after them.", "values": {"host_band_gap_eV": 6.21, "stable_charges": null, "transition_levels": [{"charges": "+3/+2", "above_valence_band_eV": 1.26, "below_conduction_band_eV": 4.95}, {"charges": "+2/0", "above_valence_band_eV": null, "below_conduction_band_eV": null}, {"charges": "0/-1", "above_valence_band_eV": 2.03, "below_conduction_band_eV": 4.18}]}, "structure": {"cell": {"a": 8.478, "b": 8.494, "c": 9.28, "beta": 117.06}, "sites": [["Li", "8f", 0.0413, 0.1023, 0.1251], ["Li", "8f", 0.1809, 0.3767, 0.3637], ["Li", "8f", 0.1869, 0.1186, 0.8862], ["Ta", "8f", 0.0796, 0.3583, 0.6248], ["O", "8f", 0.0578, 0.3904, 0.1126], ["O", "8f", 0.0606, 0.1372, 0.6179], ["O", "8f", 0.1657, 0.3762, 0.8625], ["O", "8f", 0.1956, 0.1249, 0.3678]], "relaxed_in": "r²SCAN", "starting_structure": "a measured one from the Crystallography Open Database"}, "ground_state": {"method": "r²SCAN", "program": "our DFT code", "energy_above_hull_meV_per_atom": 0, "magnetic_order": "none"}, "notes_on_the_results": {"notes": ["Charges from +3 to −1 were calculated, in a supercell of 128 atoms whose images lie 9.3 Å apart. There, at one mean-value k-point, away from Γ, VASP relaxed 17 defect structures with PBEsol, and then, with r²SCAN, the best at each charge that the defect held. A relaxation stops, often at its first step in the second functional, once it is predicted to gain under 4 meV more in the first or 8 meV in the second, and that gain is counted. One that runs out of steps may have up to 50 meV left. The size correction (after Kumagai and Oba) uses a static permittivity of 14 to 21 by axis. Of three sites it is on the one that is lowest at a charge of −1, by 0.43 and 0.43 eV in PBEsol. Its other charges were started only there, and on another site its levels may differ. Of the four sites that O has, only three were calculated.", "VASP then ran HSE06 on five of the defect's structures and on the perfect cell, with the atoms held. Those are the states that were stable in r²SCAN or might become so, and the hybrid hasn't tested any other charge. The valence-band top is the perfect cell's highest level, moved by r²SCAN's step from its k-point to the true top, and the gap of 6.2 eV is HSE06's by our DFT code. These values leave out spin–orbit coupling, which narrows the ground state's gap by 0.05 eV.", "The study in r²SCAN has these doubts. The closed shell at a charge of +1 came out unstable beside a stable open one, from whose structure it wasn't started. So a lower form or spin of it may have been missed, and its energy and levels aren't settled. The hybrid ran only on its structures, so a level beside a charge of +1 isn't settled here either.", "As the Fermi level rises through the gap, the defect's charge seems to go from +3 to +2, then 0, then −1. (+3/+2) lies 1.26 eV above the valence-band top and 4.95 eV below the conduction-band bottom. (+2/0) isn't settled, and came out 1.65 eV above the valence-band top and 4.56 eV below the conduction-band bottom. It takes more than one electron at once, but there the charge +1 lies 0.06 eV higher, so near that a negative U isn't shown. (0/−1) lies 2.03 eV above the valence-band top and 4.18 eV below the conduction-band bottom.", "Counting from the valence-band top, the study from r²SCAN's energies, in the same gap, has (+3/+2) at 1.12 eV; (+2/0) at 1.52 eV; (0/−1) at 2.10 eV. Not all of that study's levels are settled.", "At a charge of −1, it has 2 Ta at 1.92 to 2.04 Å and 4 Li at 2.07 to 2.32 Å, where O had 2 Ta at 1.99 to 2.14 Å and 4 Li at 2.09 to 2.44 Å. At a charge of 0, with one unpaired electron and 68% of the atoms' spin on one N, it has 2 Ta at 2.06 to 2.18 Å and 4 Li at 2.08 to 2.31 Å, where O had 2 Ta at 1.99 to 2.14 Å and 4 Li at 2.09 to 2.44 Å. At a charge of +2, with one unpaired electron and 63% of the atoms' spin on one N, it has 1 O at 1.44 Å and 2 Ta at 2.06 to 2.09 Å, where O had 2 Ta at 1.99 to 2.14 Å and 3 Li at 2.09 to 2.20 Å (of which 3 Li are now 2.33 to 2.96 Å away), and lies 0.7 Å off the site. At a charge of +3, it has 2 O at 1.44 to 1.51 Å, 1 Ta at 2.01 Å and 1 Li at 2.14 Å, where O had 2 Ta at 1.99 to 2.14 Å and 3 Li at 2.09 to 2.20 Å (of which 2 Li are now 2.95 to 3.19 Å away and 1 Ta is now 2.30 Å away), and lies 1.2 Å off the site.", "No charge more positive than +3 was calculated, though it may reach one, so a level may be missing. Only the nearest neighbours are listed, so longer bonds may be left out."]}, "run_times": {"this_property": ["Our DFT code, r²SCAN single point (32 atoms, 32 k-points): 11 s on 4 vCPUs (AMD EPYC).", "Our DFT code, HSE06 single point with band energies (32 atoms, 18 k-points, bands at 3 k-points): 64 s on 16 vCPUs (AMD EPYC).", "Our DFT code, r²SCAN single point with band energies (32 atoms, 72 k-points, bands at 4 k-points): 7 s on 16 vCPUs (AMD EPYC).", "Our DFT code, r²SCAN DFPT Γ-point phonons, permittivity and Born charges with their ground state (32 atoms, 32 k-points, further k-points of its own for the field's response): 52 s on 16 vCPUs (AMD EPYC).", "pydefect, finite-size charge corrections, 22 runs: 2 to 4 s each on 4 vCPUs, summing to 63 s.", "Its runs, timed or not, include those on the perfect crystal, and the semilocal search for the defect's structures."]}}